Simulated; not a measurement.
{"formula": "Mn2VF6", "space_group": "P4_2/mnm", "property": "magnetocrystalline anisotropy and orbital moments", "method": {"name": "r²SCAN with spin–orbit coupling, in the projected form, by second variation, without the spins' canting", "program": "dft", "known_error": "On insulators with first-row d³ or high-spin d⁵ ions in our tests, it missed the measured anisotropy by up to 0.35 meV per magnetic atom. On eight of those in the DFT code, second variation missed by up to 0.13 meV, which was half of that crystal's measured value, and gave the wrong sign for one with a tiny anisotropy. r²SCAN has no unique form for spins that can tilt. On 60 random magnets with small cells, in the DFT code but with older PAW data and coarser k-meshes, the spin–orbit part in its multicollinear form, which we trust less, differed from the projected form's by a median of 21%, and had the other sign for 6."}, "notes": ["The anisotropy is for 0 K, and includes the dipolar energy. We haven't tested the orbital moments against measurements.", "An element's sites are numbered as they come in the structure.", "The remaining notes are on the crystal's structure and ground state.", "In our tests on five chlorides and bromides, the gap in r²SCAN with a U was up to 1.5 eV too narrow. We have tested no fluoride, whose gap may be several eV too narrow.", "r²SCAN+U can choose the wrong magnetic order, or give one to a crystal that really has none."], "caution": "Some of these results are doubtful; see the notes after them.", "values": {"anisotropy_constant_MJ_per_m3": 0.3, "anisotropy_energy_meV_per_magnetic_atom": 0.074, "easy_axis": "c", "direction_is_clear_of_the_known_error": false, "orbital_moments_μB": {"spins along c": {"Mn": 0.002, "V": -0.026}, "spins along a": {"Mn": 0.002, "V": -0.027}}}, "structure": {"cell": {"a": 4.859, "c": 9.896}, "sites": [["Mn", "4e", 0, 0, 0.3339], ["V", "2a", 0, 0, 0], ["F", "4f", 0.3031, 0.3031, 0], ["F", "8j", 0.3069, 0.3069, 0.3354]], "relaxed_in": "r²SCAN+U (U = 1.7 eV on Mn and 1 eV on V)", "starting_structure": "a calculated one from the Alexandria database"}, "ground_state": {"method": "r²SCAN+U", "program": "dft", "energy_above_hull_meV_per_atom": 2, "magnetic_order": "antiferromagnetic"}, "notes_on_the_results": {"notes": ["In the calculated order, spins are parallel out to 3.30 Å, and opposed in all of the Mn–V pairs at 3.81 Å and in all of the Mn–Mn pairs at 3.82 Å. The real crystal's pattern can be another.", "Spin–orbit coupling is added to the collinear state by second variation. In r²SCAN the spin moments within atomic spheres are Mn ±4.24, V ±2.26, F1 ±0.05 μB. This calculation leaves out the U, so its moments and gap differ from the ground state's. The magnetic atoms are taken to be those of Mn and V. Without spin–orbit coupling, and on a rough k-mesh, the gap is about 1.5 eV.", "The easy axis comes out as c. Spins at right angles to it, along a, cost 0.074 meV per magnetic atom more, so K = 0.303 MJ/m³. In our tests on insulators semilocal functionals have missed by as much as this K, so which direction is easiest is in some doubt.", "In meV per magnetic atom, the energy along a less that along c is made of −0.008 from spin–orbit coupling in second variation and +0.081 from the dipolar fields between the atoms (without a sample's shape). Half the change in each element's spin–orbit energy is Mn +0.003, V −0.009, F −0.001. That splits what two elements cause together equally between them, and would add up to the first part if second order were exact.", "Orbital moments are means over a site's atoms, projected on orthogonalised (Löwdin) atomic orbitals, in second variation, and positive where parallel to the atom's spin.", "The dipolar part is summed over the spin density of the run without spin–orbit coupling. It leaves out each atom's field on itself, taking an atom to be all the points that lie nearest to it. With touching spheres as the atoms, it would be +0.075 meV per magnetic atom, in place of +0.081.", "In its projected form, r²SCAN sees the spin density only along the direction that is being tested, so a tilt of the spins away from that direction has no exchange field. Symmetry lets the spins cant when they lie along some of these directions. The projected form leaves out the energy of that canting, which can exceed the whole anisotropy, and reverse its sign. Second variation in the multicollinear form, which includes canting but can also give an ion a false anisotropy, above all one of spin ½, would make the whole energy along a less that along c +0.079 meV per magnetic atom, in place of +0.074.", "The finest k-mesh has 600 points, with a smearing of 0.05 eV. The directions are compared by their free energies at that smearing. The PAW data and the cutoff, of 627 eV, are the defaults of the DFT code."]}, "run_times": {"this_property": ["r²SCAN single point (18 atoms, 75 k-points, spin-polarised): 53 s on 4 vCPUs (Intel Xeon).", "NumPy and SciPy, dipolar sum over the spin density: 31 s on 4 vCPUs (Intel Xeon).", "r²SCAN single point with force-theorem magnetic anisotropy, continued from the converged state, 2 runs (18 atoms, 75 k-points, 600-point k-mesh for the non-self-consistent bands, spin-polarised): 8.5 to 9.3 min each on 4 vCPUs (Intel Xeon).", "Together these used 77 vCPU-minutes."]}}